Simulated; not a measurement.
{"formula": "HgCrSbCl6", "space_group": "P312", "property": "altermagnetism and spin splitting", "method": {"name": "r²SCAN+U+rVV10 (U = 1 eV on Cr)", "program": "dft", "known_error": "Its classing of a given order agreed with a second analysis for all 137 antiferromagnets in our tests, so it is as sure as the calculated order and structure."}, "notes": ["These values belong to the calculated collinear order, which may well not be the real one, and another order would have others.", "The values leave out spin–orbit coupling.", "The remaining notes are on the crystal's structure and ground state.", "In our tests on five chlorides and bromides, the gap in r²SCAN with a U was up to 1.5 eV too narrow.", "r²SCAN+U+rVV10 can choose the wrong magnetic order, or give one to a crystal that really has none."], "caution": "The crystal's structure or ground state is in some doubt; see the notes after the results.", "values": {"is_altermagnet": false, "largest_spin_moment_within_a_sphere_μB": 2.74}, "structure": {"cell": {"a": 6.434, "c": 8.247}, "sites": [["Hg", "1a", 0, 0, 0], ["Cr", "1d", "1/3", "2/3", 0.5], ["Sb", "1f", "2/3", "1/3", 0.5], ["Cl", "6l", 0.0354, 0.3715, 0.6698]], "relaxed_in": "r²SCAN+U+rVV10 (U = 1 eV on Cr)", "starting_structure": "a calculated one from the Alexandria database"}, "ground_state": {"method": "r²SCAN+U+rVV10", "program": "dft", "energy_above_hull_meV_per_atom": 133, "magnetic_order": "antiferromagnetic"}, "notes_on_the_results": {"notes": ["In the calculated order, spins are opposed in 2/3 of the Cr–Cr pairs at 6.43 Å and in all at 8.25 Å. The real crystal's pattern can be another.", "It isn't an altermagnet, since a translation takes one spin's atoms to the other's, which makes the two spins' bands the same at every k-point. None of the orders that were searched is one.", "The remaining notes are on the crystal's structure and ground state.", "The crystal's strongest bonds, judged by their lengths, formed layers before its relaxation, and now form a three-dimensional network."]}}